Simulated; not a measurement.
{"formula": "VP2O7", "space_group": "P2_1", "property": "surface energy and band edges", "of": {"face": "(1 0 0)", "termination": "O, with O at 0.76 Å beneath it as cut"}, "method": {"name": "r²SCAN+U (U = 1 eV on V) on a slab, with HSE06 for the band edges that are marked so", "program": "dft", "known_error": "Magnets with a gap are untested, and on ten faces of other crystals ionisation energies were on average 0.8 eV too low in r²SCAN and 0.4 eV off in HSE06, and up to 1.7 and 1.1 too low. No slab in those tests had a U."}, "notes": ["Those differ slightly, which adds to the error of any difference between the runs, and can by itself fail a check.", "The slab was started in the crystal's magnetic order, and no other was tried at the face.", "The moments are sizes, for each element's outermost atoms, however deep those lie. Each is within a sphere whose radius is about 0.4 of its atom's shortest bond, so a change in that bond at the face changes the value by that alone.", "The cut isn't flat, but goes round some atoms.", "The cut breaks 7.3 V–O (1.88 to 1.93 Å) bonds per nm², for the two new faces together.", "The slab is bare and stoichiometric. A learned potential (PET-OMat) chose its cut and starting positions, from which r²SCAN+U relaxed it, with its middle held. A reconstruction may have been missed.", "The remaining notes are on the crystal's structure and ground state.", "r²SCAN+U can choose the wrong magnetic order, or give one to a crystal that really has none.", "A U can give moments to a compound with one d electron that really has none, as it does the metal SrVO₃, and VO₂, whose ions really pair."], "caution": "Some of these results are doubtful; see the notes after them.", "structure": {"cell": {"a": 4.803, "b": 7.908, "c": 6.891, "beta": 105.98}, "sites": [["V", "2a", 0.2122, 0, 0.2263], ["P", "2a", 0.2335, 0.2689, 0.602], ["P", "2a", 0.3927, 0.6822, 0.0094], ["O", "2a", 0.0294, 0.8251, 0.3296], ["O", "2a", 0.1358, 0.1669, 0.4111], ["O", "2a", 0.1559, 0.5511, 0.9634], ["O", "2a", 0.2799, 0.8604, 0.0145], ["O", "2a", 0.4111, 0.1391, 0.7687], ["O", "2a", 0.4117, 0.1721, 0.1317], ["O", "2a", 0.4257, 0.4189, 0.5903]], "relaxed_in": "r²SCAN+U (U = 1 eV on V)", "starting_structure": "a measured one from the Crystallography Open Database", "slab": {"atoms": 100, "thickness_A": 23.1, "surface_cell": {"a": 6.89, "b": 7.91, "gamma": 90.0}}}, "values": {"surface_energy_J_per_m2": 0.99, "ionisation_energy_eV": 8.19, "electron_affinity_eV": 7.08, "ionisation_energy_hse06_eV": 9.45, "electron_affinity_hse06_eV": 6.67, "gap_at_face_eV": 1.11, "tensile_surface_stress_averaged_over_directions_N_per_m": -0.5, "outer_atoms_move_out_from_slab_middle_A": {"O": 0.12}, "moment_within_spheres_of_topmost_atoms_μB": {"V": 0.74}, "their_moment_within_spheres_in_the_crystal_μB": {"V": 0.82}}, "ground_state": {"method": "r²SCAN+U", "program": "dft", "energy_above_hull_meV_per_atom": 0, "magnetic_order": "ferromagnetic", "kind_of_order_is_decided_in_this_method": false}, "notes_on_the_results": {"notes": ["In HSE06 the crystal and the slab may have their open shells in different states, so its band edges are less sure.", "The surface stress isn't converged with thickness: a thinner slab gives -0.3 N/m.", "In the slab's middle, the orbitals that have a U started from the crystal's own filling. Near its faces they went on from a thinner slab's, which had started from that too. The free atoms were slightly shaken. Some or all of the outer V ions ended in another filling than the crystal's. The outer ions' other fillings weren't searched, and one may lie lower.", "The remaining notes are on the crystal's structure and ground state.", "The magnetic order is undecided, since the lowest states are too close to rank with confidence.", "The gap depends on the order: in r²SCAN+U and on the same k-points, another state, with opposed spins and no net moment, has a gap that is 0.26 eV wider."]}, "run_times": {"this_property": ["The learned potential PET-OMat, first guess at the structure, which DFT may not use (20 atoms): 10 s on 4 vCPUs (Intel Xeon).", "The learned potential PET-OMat, screening and relaxations of candidate slabs, 4 runs (at most 96 atoms): from 1.9 min (1 face) to 9.1 min (13 faces) on 16 vCPUs, summing to 15 min.", "r²SCAN+U relaxation in a fixed cell, 11 runs (spin-polarised): from 27 s (20 atoms, 54 k-points, 7 steps) to 8.4 min (100 atoms, 12 k-points, cell with vacuum, 8 steps) on 16 vCPUs (AMD EPYC), summing to 31 min.", "r²SCAN+U single point, 15 runs (spin-polarised): from 9 s (20 atoms, 54 k-points) to 3.7 min (100 atoms, 16 k-points, cell with vacuum) on 16 vCPUs (AMD EPYC), summing to 18 min.", "r²SCAN+U single point (20 atoms, 50 k-points, spin-polarised): 35 s on 4 vCPUs (AMD EPYC).", "r²SCAN+U single point (80 atoms, 72 k-points, spin-polarised, cell with vacuum): 12 min on 32 vCPUs (AMD EPYC).", "r²SCAN+U single point with band energies, 3 runs (spin-polarised, cell with vacuum): from 3.8 min (100 atoms, 9 k-points, bands at 20 k-points) to 6.8 min (100 atoms, 16 k-points, bands at 20 k-points) on 16 vCPUs (AMD EPYC), summing to 15 min.", "r²SCAN+U single point with band energies (20 atoms, 36 k-points, bands at 1 k-point, spin-polarised): 21 s on 4 vCPUs (AMD EPYC).", "HSE06 single point with band energies (20 atoms, 36 k-points, bands at 1 k-point, spin-polarised): 93 s on 16 vCPUs (AMD EPYC).", "HSE06 single point, 3 runs (spin-polarised, cell with vacuum): from 75 min (60 atoms, 4 k-points) to 2.8 h (60 atoms, 9 k-points) on 16 vCPUs (AMD EPYC), summing to 5.7 h.", "r²SCAN+U single point, with its SCF unconverged (80 atoms, 10 k-points, spin-polarised, cell with vacuum): 14 min on 16 vCPUs (AMD EPYC).", "r²SCAN+U single point (80 atoms, 10 k-points, spin-polarised, cell with vacuum): 27 min on 32 vCPUs (AMD EPYC).", "Together these used 137 vCPU-hours.", "These runs were for 4 cuts of its faces together."]}}